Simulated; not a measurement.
{"formula": "Tl2TiCl5", "space_group": "Pmmm", "property": "orbital make-up of the electronic states", "method": {"name": "r²SCAN+U+rVV10 (U = 1.4 eV on Ti), with Löwdin's projections of the states", "program": "our DFT code", "known_error": "In our tests on eleven compounds of Cr to Ni, VASP's U, which acts on other orbitals than our DFT code's, gave the d states 1 to 9 points more of the valence edge, in one made the lowest empty state another band's, and moved the d states' centre up by up to 0.4 eV and the anion's p down by up to 0.6 in the five where those were compared, while another choice of orbitals often changes a share by 10 to 60% of itself."}, "notes": ["Our DFT code projects the states on free atoms' orbitals, made orthogonal by Löwdin's method, and our own script averages over energy, so counts and shares are approximate.", "A shell's centre is the mean energy of the middle 80% of its filled states, over all its element's atoms, and its marks are the means around their 10% and 90% points. Its count includes its share of the bonds, so a formally empty shell has one too.", "Energies are from the valence-band top, and states are counted down to −17 eV. A shell may have gaps between its marks, so its centre is a mean and needn't be a level. Weight in a distant band can pull a mark far out, and the centre too.", "The U lowers the filled states of the shell that it acts on and raises the empty ones, so these figures depend on its size.", "The shares of the highest filled and the lowest empty state are means over any states that are degenerate with them. Those within 0.3 eV can differ, since a flatter band nearby can outweigh that state.", "The rest of the states lies in shells that aren't named, such as most elements' outer s, or in no orbital, as between the atoms. Most metals' empty p shells aren't projected on, so their neighbours' counts and shares take in part of that weight.", "These states are calculated without spin–orbit coupling, which would split Tl 6p.", "The remaining notes are on the crystal's structure and ground state.", "In our tests on five chlorides and bromides, the gap in r²SCAN with a U was up to 1.5 eV too narrow.", "r²SCAN+U+rVV10 can choose the wrong magnetic order, or give one to a crystal that really has none.", "A U can give moments to a compound with one d electron that really has none, as it does the metal SrVO₃, and VO₂, whose ions really pair.", "With a U, an order of the d orbitals can distort a crystal far more than it really does."], "caution": "The crystal's structure or ground state is in some doubt; see the notes after the results.", "values": {"filled_shells": {"Tl 6s": {"electrons_per_atom": 2.0, "centre_eV": -4.16, "lower_mark_eV": -5.5, "upper_mark_eV": -1.8}, "Tl 6p": {"electrons_per_atom": 0.7, "centre_eV": null, "lower_mark_eV": null, "upper_mark_eV": -2.1}, "Ti 3d": {"electrons_per_atom": 2.4, "centre_eV": null, "lower_mark_eV": null, "upper_mark_eV": -0.1}, "Cl 3p": {"electrons_per_atom": 5.5, "centre_eV": -2.96, "lower_mark_eV": -4.9, "upper_mark_eV": -1.7}}, "shares_within_0.3_eV_of_the_valence_band_top_percent": {"Ti 3d": 75, "Cl 3p": 21, "Tl 6p": 2, "Tl 6s": 1, "the rest": 1}, "shares_within_0.3_eV_of_the_conduction_band_bottom_percent": {"Ti 3d": 86, "Cl 3p": 10, "Tl 6p": 3, "the rest": 2}, "shares_of_the_highest_filled_state_percent": {"Ti 3d": 72, "Cl 3p": 26, "Tl 6s": 1, "the rest": 1}, "shares_of_the_lowest_empty_state_percent": {"Ti 3d": 89, "Cl 3p": 8, "Tl 6p": 1, "the rest": 2}}, "structure": {"cell": {"a": 4.826, "b": 6.893, "c": 6.955}, "sites": [["Tl", "1a", 0, 0, 0], ["Tl", "1g", 0, 0.5, 0.5], ["Ti", "1d", 0.5, 0, 0.5], ["Cl", "1c", 0, 0, 0.5], ["Cl", "4v", 0.5, 0.2448, 0.2533]], "relaxed_in": "r²SCAN+U+rVV10 (U = 1.4 eV on Ti)", "starting_structure": "a calculated one, made by putting other elements into a structure from the Materials Project or the Crystallography Open Database and relaxing it with the learned potential PET-OMat"}, "ground_state": {"method": "r²SCAN+U+rVV10", "program": "our DFT code", "energy_above_hull_meV_per_atom": 35, "magnetic_order": "antiferromagnetic"}, "notes_on_the_results": {"notes": ["Part of Tl 6p lies far down, among the s bands, which pull its lower mark down to −15.4 eV, and can pull its centre too, which comes out at −5.69 eV, so neither is given as a value.", "Part of Ti 3d lies far down, among the s bands, which pull its lower mark down to −8.1 eV, and can pull its centre too, which comes out at −2.66 eV, so neither is given as a value.", "The remaining notes are on the crystal's structure and ground state.", "The crystal's structure is within 0.1 Å of space group P4/mmm.", "The crystal's relaxation began in space group P4/mmm with 8 atoms in the primitive cell, and didn't keep that symmetry.", "The electrons with a U may settle in several states, and this is the lowest that a search found in this cell."]}, "run_times": {"this_property": ["Our DFT code, r²SCAN+U+rVV10 single point with density of states (16 atoms, 4×4×4 k-mesh, 8×8×8 k-mesh for the density of states, spin-polarised): 51 s on 16 vCPUs (Intel Xeon)."]}}